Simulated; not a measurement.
{"formula": "Cs2LiRh3F12", "space_group": "R-3m", "property": "spin–orbit splittings at the band edges", "method": {"name": "r²SCAN with spin–orbit coupling", "program": "dft", "known_error": "In our tests on 11 semiconductors with no atom heavier than tellurium, r²SCAN's split-off energies were typically 5% under the measured ones (in Carrier and Wei, arXiv:cond-mat/0403409), while its gaps are usually too narrow, and its spin splittings have had only one test against measurement (Sakano et al., arXiv:1205.3005)."}, "notes": ["The bands, and so the gap, were made self-consistent with spin–orbit coupling, with no atom moved.", "The crystal has an inversion, which with time reversal keeps every level twofold, so no band's spins are split.", "Coordinates of k are in the reciprocal axes of the conventional cell.", "The remaining notes are on the crystal's structure and ground state.", "In our tests on compounds of Rh, Ir, Pd, Pt or Au with oxygen or a halogen, the gap in r²SCAN was typically 30 to 50% narrower than HSE06's, which may itself be too wide."], "values": {"r²SCAN_gap_without_the_coupling_eV": 1.62, "r²SCAN_gap_with_the_coupling_eV": 1.51, "valence_top_at": "zone-boundary point k = (0, 0, 1.5)", "conduction_bottom_at": "zone-boundary point k = (0, 0, 1.5)", "valence_spin_splitting_meV": 0, "valence_spin_splitting_coefficient_α_eV_Å": 0, "conduction_spin_splitting_meV": 0, "conduction_spin_splitting_coefficient_α_eV_Å": 0}, "structure": {"cell": {"a": 7.262, "c": 18.272}, "sites": [["Cs", "6c", 0, 0, 0.3653], ["Li", "3a", 0, 0, 0], ["Rh", "9d", 0.5, 0, 0.5], ["F", "18h", 0.1331, 0.8669, 0.9381], ["F", "18h", 0.1358, 0.8642, 0.192]], "relaxed_in": "r²SCAN", "starting_structure": "a calculated one from the Alexandria database"}, "ground_state": {"method": "r²SCAN", "program": "dft", "energy_above_hull_meV_per_atom": 0, "magnetic_order": "none"}, "notes_on_the_results": {"notes": ["Without the coupling, the valence edge at Γ has three levels within 111 meV. With it, the second pair of levels there lies 128 meV lower than the first, and the third 184 meV lower. The closest fit to one threefold level has a split-off energy of 119 meV, with the reverse of the coupling's sign in p orbitals. That doesn't count as a value, since without the coupling another level lies only 196 meV beyond them, and may be among those pairs.", "Without the coupling, the conduction edge isn't a threefold level that lies clear of the other bands, so it gets no split-off energy."]}, "run_times": {"this_property": ["r²SCAN+SOC single point with band energies (18 atoms, 50 k-points, with a search for the band edges over many further k-points): 24 s on 16 vCPUs (Intel Xeon)."]}}